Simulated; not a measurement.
{"title": "F₂ breaking the Si–Si chain bond of (*Si)(*SiH)₂SiF, on Si(110), with one H on each top Si atom", "sort": "cleavage of a chain bond", "process": "chemical etching, by neutral molecules or atoms in a vacuum, with no ions, light or solvent", "equation": "(*Si)(*SiH)₂SiF + F₂(g) → (*Si)(*SiH)SiF₂ + *SiHF", "notation": "A star marks an atom that is bound to the rest of the solid, a dot a dangling bond, and (g) one molecule or atom in the gas.", "surface": "Si(110), with one H on each top Si atom. On the reacting Si atom, F took the place of H.", "molecules": ["F₂, fluorine"], "series": [{"series": "A molecule breaks one of a surface atom's bonds (the proton's relay: none; the surface: Si(110), with one H on each top Si atom; the site: 1; the bond: to *SiH (a chain bond); the atom's end groups: F; the atom's bonds to the solid: 3)", "what_changes": "the etchant", "here": "F₂"}, {"series": "A molecule breaks one of a surface atom's bonds (the etchant: F₂; the proton's relay: none; the surface: Si(110), with one H on each top Si atom; the site: 1; the atom's end groups: F; the atom's bonds to the solid: 3; the kind of bond: one to the solid)", "what_changes": "the bond", "here": "to *SiH (a chain bond)"}, {"series": "A molecule breaks one of a surface atom's bonds (the etchant: F₂; the proton's relay: none; the surface: Si(110), with one H on each top Si atom; the site: 1; the bond: to *SiH (a chain bond); the atom's bonds to the solid: 3)", "what_changes": "the atom's end groups", "here": "F"}, {"series": "A molecule breaks one of a surface atom's bonds (the etchant: F₂; the proton's relay: none; the atom's end groups: F; the atom's bonds to the solid: 3; the kind of bond: one to the solid)", "what_changes": "the surface and its site, and where an atom has unlike bonds the one that breaks", "here": "Si(110), with one H on each top Si atom; site 1; (*Si)(*SiH)₂SiF; bond to *SiH (a chain bond)"}, {"series": "A molecule breaks one of a surface atom's bonds (the etchant: F₂; the proton's relay: none; the surface: Si(110), with one H on each top Si atom; the site: 1; the atom's end groups at first: F; the kind of bond: one to the solid; the earlier steps' gas: HF)", "what_changes": "the number of earlier steps on that atom, and where an atom has unlike bonds the one that breaks", "here": "0, (*Si)(*SiH)₂SiF, bond to *SiH (a chain bond)"}, {"series": "A molecule breaks one of a surface atom's bonds (the etchant: X₂; the proton's relay: none; the surface: Si(110), with one H on each top Si atom; the site: 1; the bond: to *SiH (a chain bond); the atom's end groups: X; the atom's bonds to the solid: 3)", "what_changes": "the halogen X", "here": "F"}], "method": {"slab": "The slab was cut from the bulk crystal, with 5 atomic layers and an H-capped back. The lowest layer and its H are held. For this record DFT relaxed all but the 24 held atoms of the slab's 84 (Si₆₀H₂₃F), in a periodic cell of 11.53 by 10.87 Å at 90° (1.25 nm²) that is 27.5 Å high. The cell's sides and the held atoms' places were set beforehand, with our DFT code, another plane-wave PAW code.", "dft": "Plane-wave PAW DFT in VASP 6.6.1, with a cutoff of 500 eV, a 2×2 mesh of k-points shifted from Γ by 0.5 and 0.5 of a step, Gaussian smearing of 0.01 eV and a dipole correction. Each gas is one molecule in a box, at the same cutoff. The PAW datasets are VASP's F_GW_new, H_GW and Si, whose projectors are applied in real space on slabs. Structures were converged on r²SCAN+rVV10's own forces, to 0.03 eV/Å unless a doubt says otherwise, by our optimiser, in which a learned potential only chooses the next point. Each energy is then a single point from a fresh start, with its total moment held at a whole number. Where a closed shell on a slab had orbitals that polarise easily, or a narrow gap, a start with opposed moments was tried too, and a triplet if that won, if the gap was narrow or, in r²SCAN+rVV10, if one atom had filled and empty levels close together. A molecule with a small gap was tried at other total moments. Other methods began from r²SCAN+rVV10's moments, and on a slab kept an open shell's total. The lowest state is given, and that search can miss a lower one. The values in HSE06-D3(BJ), rev-vdW-DF2 and RPBE are such single points on r²SCAN+rVV10's structures, and not those methods' own minima or saddles. RPBE has no dispersion term, so can put a state that dispersion binds, as it does a large adsorbed molecule, far too high. Short launches in RPBE start each run, seed its spins, and print the charges of r²SCAN+rVV10's orbitals, which they then hold still. Their energies and forces, of which VASP can warn, aren't used. HSE06's exact exchange is on VASP's coarser grid (PRECFOCK = Fast), which by an estimate puts about 1% of such cases off by 0.02 to 0.05 eV, or over 10% of a small value.", "search": "Paths were searched with the potential PET-MAD (PET-MAD-S 1.6, learned from r²SCAN without spin), with D3(BJ) added. From 2 choices of reacting atoms it relaxed 80 poses with the bonds half made, tried to climb from 16 of them to saddles, and drove the bonds from 26 other starts, and found 0 paths. The lowest paths, if any, were then tried in DFT. A lower path, or another reaction altogether, may exist. Any barrier between the gas and the path's start wasn't searched for in DFT. Beside those counts, a second search from 40 new starts, with another learned potential, offered DFT no further path. Paths that begin after some other reaction were refused. That was so for 13 of the first search's tries, so another reaction may come first. The lowest product was also sought by a second search, from new starts. Products with no other broken bond were also sought from every side of the bond. The searches for paths gave DFT none of this step. In a further try DFT led the etchant to the bond along 2 open lines, which PET-MAD had helped to choose. On a line, one of the etchant's atoms was held near points 0.2 Å apart while the rest relaxed roughly, and was then let go. Saddles were sought freely from the humps of any line that ended as asked. Of 2 starts, 2 gave the step's new bonds with no other change, and none took the etchant to another atom or bond. The path that is given came from that try.", "clusters": "A value “on a cluster” is the slab's in HSE06-D3(BJ), plus the named method's less HSE06-D3(BJ)'s on H13F3Si6, which is cut from each structure around the reacting atoms, with H on its 10 cut bonds. A gas is its own cluster. Those runs are PySCF's, all-electron and scalar-relativistic (X2C), with density fitting and no counterpoise correction. The functionals are in x2c-TZVPPall with added diffuse functions, and the VV10 and rVV10 terms are evaluated on densities that were converged without them. CCSD(T) is on restricted Hartree–Fock orbitals in x2c-TZVPPall, with a frozen core, and without the empty natural orbitals that MP2 and HSE06 hardly fill. MP2 adds those orbitals and the step to x2c-QZVPPall with diffuse functions, without extrapolating. Whatever the cluster leaves out, such as most of a molecule's binding by dispersion, stays the hybrid's. As a test of the cut, the change from r²SCAN+rVV10 to HSE06-D3(BJ) in the reaction energy differs by 0.03 eV between cluster and slab, or 0% of that value. In six steps of deposition, ωB97M-V's values on a cluster lay a mean 0.07 eV (6%) from its values on the whole slab in our DFT code, mostly binding more, and 0.19 eV (25%) for one adsorption.", "zero_point_terms": "They are harmonic, from the vibrations of 12 atoms at and around the reacting bonds, with all the others held. DFT's are from central differences of 0.03 Å, which soften the turning of an X–H, so that a free H₂'s or HF's reads up to about 200i cm⁻¹. "}, "known_errors": ["Where 17 saddles from the same search were set against experiments, mostly for small molecules on silicon and metals, r²SCAN+rVV10's energy from the gas was off by 0.38 eV on average (70% of their mean size), and too low in 16. Against seven measured activation energies of eliminations from silanes, halodisilanes and germanes in the gas, r²SCAN+rVV10 with zero-point terms was off by 0.18 eV on average (8%), and missed our mark on the changes between like reactions (0.28 eV off, or about 100% of their mean size). On those molecules ωB97M-V (7%) and CCSD(T) (5%) met our marks. The highest step of one atom's removal didn't predict the measured activation energies of eight whole etches of Si and SiO₂, and missed our mark. Three of those, all by halogens or their atoms, had a stage for which no path to a stable product was found, and the other five were off by 0.8 eV on average (about 80%). These checks, and any counts of repeated searches, are from calculations in our DFT code, another code. The quickest 26 of 28 steps that were searched afresh in both codes had the same sort of outcome, though in one a search found only a part of the path. Their r²SCAN+rVV10 barriers and other energies differed by a mean 0.018 eV (under 2%), and by at most 0.05 eV but for two reaction energies (0.13 and 0.28 eV), whose searches probably found different products. The other 2 weren't compared.", "In a random 44 steps with a whole barrier, a harder search from another seed moved that by a mean 0.04 eV (3%), and lowered no highest saddle by over 0.05 eV, but in two it found only a barrier 0.3 or 0.5 eV (5 or 48%) higher. Of eight with a partial or stray path, it lowered one by 1.05 eV (75% of those barriers' mean). Of 11 with no barrier, it gave a saddle in one. ", "Energies are electronic ones, extrapolated to no smearing, with no zero-point, thermal or entropy terms and no spin–orbit coupling. They hold for this slab and coverage, and the slab's size wasn't varied for this case."], "doubts": ["In this step both of the molecule's halves form new bonds. A step in which one atom is taken and the rest escapes as a radical wasn't searched, and may be easier."], "reacting_bonds": {"mechanism_searched": "The reacting Si atom gains F, and the Si atom from which it parts gains F.", "site_and_mechanism": "directly", "bonds_to_form": ["Si49–F85", "Si58–F86"], "bonds_to_break": ["F85–F86", "Si49–Si58"]}, "outcome": "No barrier was found along this path. DFT followed it to the reacted state. It starts 0.08 eV below the reactants apart, with the gas's nearest atom 2.7 Å from one of the surface's. The etchant was led in along one line, and was let go 2.2 Å from the atom at which it was aimed. From any point to a later one the energy rose by no more than 0.01 eV. A free etchant may well be drawn to another atom first. Only one of the molecule's atoms was led. The molecule's second half reaches its atom only as the structure relaxes, on a stretch where no other spin state was tried. It may well land elsewhere, or escape.", "values": [{"quantity": "barrier from the path's start to its end", "definition": "No saddle was found, in r²SCAN+rVV10. The other methods didn't test that.", "eV": {"r²SCAN+rVV10": 0.0}}, {"quantity": "reaction energy", "definition": "The energy of the path's end less that of the reactants apart. It's negative where the step releases energy. The product is the minimum in which this path ends, and may not be the lowest.", "eV": {"r²SCAN+rVV10": -7.07, "CCSD(T) on a cluster": -7.11, "HSE06-D3(BJ)": -6.82, "rev-vdW-DF2": -6.63, "RPBE": -5.89, "ωB97M-V on a cluster": -7.2}, "agreement": "The slab's 3 methods with dispersion agree on the sign, and span 0.44 eV, or 6% of r²SCAN+rVV10's value. RPBE, without dispersion, has the same sign as r²SCAN+rVV10.", "zero_point_term_to_add_eV": {"r²SCAN+rVV10": 0.1}}], "notes": ["A separate search over sites and conformers found no product of this equation alone that lies more than 0.05 eV below this path's."], "states": {"about": "All of these are r²SCAN+rVV10's, unless a key names another method. An atom's number is its place in the cell, and a bonded neighbour is any atom within about 1.3 times the sum of the covalent radii, which at a saddle can be a mere contact. Energies count from the surface before the step, with any arriving gas far away. Stiff vibrations are the harmonic ones above 1300 cm⁻¹, of the atoms around the reacting bonds alone. A slab's gap and edges are those of the whole thin slab at its k-points, surface states and underside included, so they aren't the material's own. Those points omit Γ, so they can overstate even the slab's gap, and serve only to compare states. Where a molecule has no bound empty level, its LUMO is a state of its box. The dipole is the whole cell's, and is positive where its positive end is on top. Bader's charges are left out where their basins were doubtful, and on a slab with covalent bonds between like atoms, where their signs can mislead. Hirshfeld's are on another scale, and are usually several times smaller. ", "in_order": [{"state": "the surface before the step", "is": "a minimum", "lengths_Å": {"Si49–Si58": 2.34}, "stiff_vibrations_per_cm": [2147, 2149, 2153], "bonded_neighbours_Å": {"Si49": "F84 1.62, Si58 2.34, Si56 2.34, Si46 2.35", "Si58": "H81 1.49, Si51 2.34, Si49 2.34, Si40 2.35"}, "hirshfeld_charges_e": {"Si49": 0.18, "Si58": 0.06}, "gap_eV": {"r²SCAN+rVV10": 2.08, "HSE06-D3(BJ)": 2.51}, "band_edges_from_the_vacuum_eV": {"r²SCAN+rVV10": {"highest_filled": -5.45, "lowest_empty": -3.37}, "HSE06-D3(BJ)": {"highest_filled": -5.69, "lowest_empty": -3.18}}, "dipole_e_Å": -0.1}, {"state": "the arriving gas", "is": "a molecule of F₂", "lengths_Å": {"F85–F86": 1.4}, "bonded_neighbours_Å": {"F85": "F86 1.40", "F86": "F85 1.40"}, "hirshfeld_charges_e": {"F85": 0.0, "F86": 0.0}, "homo_lumo_gap_eV": {"r²SCAN+rVV10": 4.66, "HSE06-D3(BJ)": 7.13}}, {"state": "the path's start", "is": "no minimum, but the outer end of the line along which the etchant was led", "energy_eV": -0.08, "lengths_Å": {"Si49–F85": 4.14, "Si58–F86": 4.97, "F85–F86": 1.41, "Si49–Si58": 2.34}}, {"state": "the path's end", "is": "a minimum", "energy_eV": -7.07, "lengths_Å": {"Si49–F85": 1.61, "Si58–F86": 1.62, "F85–F86": 2.47, "Si49–Si58": 3.64}, "stiff_vibrations_per_cm": [2170, 2172, 2228], "bonded_neighbours_Å": {"Si49": "F84 1.61, F85 1.61, Si46 2.34, Si56 2.35", "Si58": "H81 1.48, F86 1.62, Si40 2.34, Si51 2.35", "F85": "Si49 1.61", "F86": "Si58 1.62"}, "hirshfeld_charges_e": {"Si49": 0.32, "Si58": 0.23, "F85": -0.16, "F86": -0.18}, "gap_eV": {"r²SCAN+rVV10": 2.06, "HSE06-D3(BJ)": 2.49}, "dipole_e_Å": -0.18}]}, "structures": {"about": "Positions in Å of the reacting groups and the atoms that hold them, with the vacuum along +z. The minima and saddles are r²SCAN+rVV10's. The slab is periodic in its plane, so two bonded atoms may be printed a cell apart.", "the path's start": "Si40 7.68 6.80 12.95; Si46 5.76 2.72 12.95; Si49 5.77 4.10 14.85; Si51 9.61 4.09 14.87; Si56 3.84 5.43 14.87; Si58 7.69 5.43 14.86; H81 7.68 6.32 16.07; F84 5.77 3.14 16.16; F85 7.80 4.85 18.38; F86 7.81 4.67 19.77", "the path's end": "Si40 7.72 6.85 12.94; Si46 5.71 2.63 12.92; Si49 5.39 3.64 15.00; Si51 9.62 4.12 14.91; Si56 3.89 5.45 14.91; Si58 8.18 5.98 15.06; H81 9.07 6.96 15.72; F84 4.59 2.66 15.99; F85 6.82 3.61 15.74; F86 6.86 6.06 15.98"}, "run_times": ["search for the step's paths with the learned potential PET-MAD and D3(BJ), 2 runs (86 atoms): 587 to 3,893 s each on 16 vCPUs (AMD EPYC).", "starts for a second search with the learned potential PET-MAD and D3(BJ), 2 runs (86 atoms): 262 to 296 s each on 8 vCPUs (AMD EPYC).", "searches for saddles and their ends with a learned potential, and not DFT, 2 runs (86 atoms): 178 to 188 s each on one shared H100.", "search for the lowest product with the learned potential PET-MAD and D3(BJ) (86 atoms): 194 s on 16 vCPUs (AMD EPYC).", "search for open lines to the bond with the learned potential PET-MAD and D3(BJ) (86 atoms): 599 s on 16 vCPUs (AMD EPYC).", "first guesses at the step's saddles with the learned potential PET-MAD and D3(BJ) (86 atoms): 174 s on 16 vCPUs (Intel Xeon).", "relaxations with a learned potential, and not DFT (86 atoms): 42 s on one shared H100.", "checks of the proposed structures with the learned potential PET-MAD and D3(BJ) (86 atoms): 25 s on 8 vCPUs (AMD EPYC).", "search for an intact product with the learned potential PET-MAD and D3(BJ) (86 atoms): 460 s on 16 vCPUs (AMD EPYC).", "single points of a molecule or a capped cluster in HSE06-D3(BJ), ωB97M-V, r²SCAN+rVV10, in a triple-zeta basis, in PySCF, 3 runs (2 to 22 atoms): 13 to 229 s each on 8 vCPUs (AMD EPYC, Intel Xeon).", "CCSD(T) of a molecule or a capped cluster in a triple-zeta basis, with MP2 in a quadruple-zeta one, in PySCF, 2 runs (20 to 22 atoms): 279 to 1,496 s each on 16 vCPUs (AMD EPYC, Intel Xeon).", "CCSD(T) of a molecule or a capped cluster in a triple-zeta basis, with MP2 in a quadruple-zeta one, in PySCF (2 atoms): 7 s on 8 vCPUs (AMD EPYC)."]}